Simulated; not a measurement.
{"formula": "ScHf2Zr3", "space_group": "P-62m", "property": "Bader charges", "method": {"name": "r²SCAN, with Bader's analysis of the density", "program": "our DFT code", "known_error": "In our tests on over 100 crystals, our DFT code's and VASP's mean charges of an element differed by 0.01 e in the median, and by about 0.3 e at most, in perchlorates, where our DFT code's match a calculation with all the electrons."}, "notes": ["A Bader charge is not an oxidation state: in a salt it's usually smaller, and in an alloy it also counts how the atoms share the space.", "Our own script averages the atoms' charges, and gives any maximum of the density on a bond between two like atoms of a non-metal or metalloid to those atoms.", "Electrons between the atoms, as in an electride, count as an atom's unless the density has a maximum there.", "The values leave out spin–orbit coupling."], "structure": {"cell": {"a": 5.615, "c": 5.089}, "sites": [["Sc", "1a", 0, 0, 0], ["Hf", "2c", "1/3", "2/3", 0], ["Zr", "3g", 0.3397, 0, 0.5]], "relaxed_in": "r²SCAN", "starting_structure": "a calculated one from the Open Quantum Materials Database"}, "values": {"mean_charges_e": {"Sc": 1.22, "Hf": -0.63, "Zr": 0.04}, "mean_basin_volumes_Å3": {"Sc": 13.4, "Hf": 27.6, "Zr": 23.3}, "electrons_outside_the_atoms_per_formula_unit": 0.09}, "ground_state": {"method": "r²SCAN", "program": "our DFT code", "energy_above_hull_meV_per_atom": 22, "magnetic_order": "none"}, "notes_on_the_results": {"notes": ["The density has maxima away from the nuclei, whose 0.09 electrons per formula unit belong to no atom."]}, "run_times": {"this_property": ["Our DFT code, r²SCAN single point with Bader charges (6 atoms, 810 k-points): 45 s on 4 vCPUs (AMD EPYC)."]}}